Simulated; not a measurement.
{"formula": "Mg2AlCr3S8", "space_group": "R-3m", "property": "magnetocrystalline anisotropy and orbital moments", "method": {"name": "r²SCAN with spin–orbit coupling, in the projected form, by second variation, without the spins' canting", "program": "dft", "known_error": "On insulators with first-row d³ or high-spin d⁵ ions in our tests, it missed the measured anisotropy by up to 0.35 meV per magnetic atom. On eight of those in the DFT code, second variation missed by up to 0.13 meV, which was half of that crystal's measured value, and gave the wrong sign for one with a tiny anisotropy. r²SCAN has no unique form for spins that can tilt. On 60 random magnets with small cells, in the DFT code but with older PAW data and coarser k-meshes, the spin–orbit part in its multicollinear form, which we trust less, differed from the projected form's by a median of 21%, and had the other sign for 6."}, "notes": ["The anisotropy is for 0 K, and includes the dipolar energy. We haven't tested the orbital moments against measurements.", "An element's sites are numbered as they come in the structure.", "The remaining notes are on the crystal's structure and ground state.", "r²SCAN can choose the wrong magnetic order, or give one to a crystal that really has none."], "caution": "Some of these results are doubtful; see the notes after them.", "structure": {"cell": {"a": 7.209, "c": 17.569}, "sites": [["Mg", "6c", 0, 0, 0.3759], ["Al", "3a", 0, 0, 0], ["Cr", "9d", 0.5, 0, 0.5], ["S", "6c", 0, 0, 0.2377], ["S", "18h", 0.1499, 0.8501, 0.0872]], "relaxed_in": "r²SCAN", "starting_structure": "a calculated one from the Materials Project"}, "values": {"anisotropy_constant_MJ_per_m3": -0.1, "anisotropy_energy_meV_per_magnetic_atom": -0.057, "easy_plane_at_right_angles_to": "c", "direction_is_clear_of_the_known_error": false, "orbital_moments_μB": {"spins along c": {"Cr": -0.016}, "spins along a": {"Cr": -0.016}}}, "ground_state": {"method": "r²SCAN", "program": "dft", "energy_above_hull_meV_per_atom": 1, "magnetic_order": "antiferromagnetic"}, "notes_on_the_results": {"notes": ["In the calculated order, spins are parallel out to 3.60 Å, and opposed in all of the Cr–Cr pairs at 6.22 Å and in none at 6.24 Å. The real crystal's pattern can be another.", "Spin–orbit coupling is added to the collinear state by second variation. In r²SCAN the spin moments within atomic spheres are Cr ±2.78, S1 ±0.06, S2 ±0.05 μB. Without spin–orbit coupling, and on a rough k-mesh, the gap is about 2.2 eV.", "The spins come out lying in the plane at right angles to c. Along c they cost 0.057 meV per magnetic atom more, so K = −0.104 MJ/m³. In our tests on insulators semilocal functionals have missed by as much as this K, so which direction is easiest is in some doubt.", "In meV per magnetic atom, the energy along a less that along c is made of +0.003 from spin–orbit coupling in second variation and −0.060 from the dipolar fields between the atoms (without a sample's shape). Half the change in each element's spin–orbit energy is Mg +0.000, Al +0.000, Cr +0.003, S +0.001. That splits what two elements cause together equally between them, and would add up to the first part if second order were exact.", "Orbital moments are means over a site's atoms, projected on orthogonalised (Löwdin) atomic orbitals, in second variation, and positive where parallel to the atom's spin.", "The dipolar part is summed over the spin density of the run without spin–orbit coupling. It leaves out each atom's field on itself, taking an atom to be all the points that lie nearest to it. With touching spheres as the atoms, it would be −0.059 meV per magnetic atom, in place of −0.060.", "In its projected form, r²SCAN sees the spin density only along the direction that is being tested, so a tilt of the spins away from that direction has no exchange field. Symmetry lets the spins cant when they lie along some of these directions. The projected form leaves out the energy of that canting, which can exceed the whole anisotropy, and reverse its sign. Second variation in the multicollinear form, which includes canting but can also give an ion a false anisotropy, above all one of spin ½, would make the whole energy along a less that along c −0.055 meV per magnetic atom, in place of −0.057.", "The finest k-mesh has 200 points, with a smearing of 0.05 eV. The directions are compared by their free energies at that smearing. The PAW data and the cutoff, of 528 eV, are the defaults of the DFT code.", "The remaining notes are on the crystal's structure and ground state.", "Without a U, the gap in r²SCAN of a compound with moments on an open d shell can be several times too narrow."]}, "run_times": {"this_property": ["r²SCAN single point (28 atoms, 25 k-points, spin-polarised): 6 s on 8 vCPUs (Intel Xeon).", "NumPy and SciPy, dipolar sum over the spin density: 8 s on 8 vCPUs (Intel Xeon).", "r²SCAN single point with force-theorem magnetic anisotropy, continued from the converged state, 3 runs (28 atoms, 25 k-points, spin-polarised): from 21 s to 80 s (200-point k-mesh for the non-self-consistent bands) on 8 vCPUs (Intel Xeon), summing to 2.6 min.", "Together these used 23 vCPU-minutes."]}}